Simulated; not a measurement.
{"formula": "HgRh2Se4", "space_group": "Fd-3m", "property": "point defect", "of": {"defect": "Tb on Hg's site"}, "method": {"name": "HSE06 supercell at one k-point, with the atoms held where r²SCAN left them after a search in PBEsol, and corrected for its size, with the 4f electrons of Tb held in the core, as many as Tb³⁺ has", "program": "VASP 6.6.1, with our DFT code for the band gap and the permittivities, and pydefect 0.10.1 for the correction", "known_error": "This sort of defect wasn't checked systematically, but donors' levels deeper than 0.1 eV were 0.3 eV from measured ones on average, and anion vacancies' 0.5 eV; any level at which the 4f shell of Tb gains or loses an electron is missing, and so is any charge that needs one."}, "notes": ["Only the nearest neighbours are listed, so longer bonds may be left out.", "A shallow level's depth isn't the hybrid's own, since the model takes its mass and permittivity from the study in r²SCAN."], "caution": "Some of these results are doubtful; see the notes after them.", "structure": {"origin_choice": 2, "cell": {"a": 10.717}, "sites": [["Hg", "8a", 0.125, 0.125, 0.125], ["Rh", "16d", 0.5, 0.5, 0.5], ["Se", "32e", 0.268, 0.268, 0.268]], "relaxed_in": "r²SCAN", "starting_structure": "a calculated one, made by putting other elements into a structure from the Materials Project or the Crystallography Open Database and relaxing it with the learned potential PET-OMat"}, "values": {"host_band_gap_eV": 0.95, "stable_charges": [1, 0], "further_charges_may_be_stable": true, "transition_levels": [{"charges": "+1/0", "above_valence_band_eV": 0.94, "below_conduction_band_eV": 0.01, "kind": "shallow donor"}]}, "ground_state": {"method": "r²SCAN", "program": "our DFT code", "energy_above_hull_meV_per_atom": 2, "magnetic_order": "none"}, "notes_on_the_results": {"notes": ["Charges from +1 to −1 were calculated, in a supercell of 56 atoms whose images lie 10.7 Å apart. There, at one mean-value k-point, away from Γ, VASP relaxed ten defect structures with PBEsol, and then, with r²SCAN, the best at each charge that the defect held. A relaxation stops, often at its first step in the second functional, once it is predicted to gain under 4 meV more in the first or 8 meV in the second, and that gain is counted. One that runs out of steps may have up to 50 meV left. The size correction (after Kumagai and Oba) uses a static permittivity of 19.0, from our DFT code's perturbation theory with r²SCAN. That functional gives this crystal a direct gap of only 0.50 eV, so the permittivity is a rough one, from a coarse k-mesh that avoids the points of high symmetry.", "VASP then ran HSE06 on two of the defect's structures and on the perfect cell, with the atoms held. Those are the states that were stable in r²SCAN or might become so, and the hybrid hasn't tested any other charge. The valence-band top is the perfect cell's highest level, moved by r²SCAN's step from its k-point to the true top, and the gap of 1.0 eV is HSE06's by our DFT code. These values leave out spin–orbit coupling, which narrows the ground state's gap by 0.09 eV.", "As the Fermi level rises through the gap, the defect's charge goes from +1 to 0. (+1/0) is shallow: no deeper state of its electron was found, and a hydrogen-like model with a calculated band mass of 0.3 free-electron masses binds it by roughly 0.011 eV. No negative state was found to be stable in the gap.", "Counting from the valence-band top, the study from r²SCAN's energies, in the same gap, has (+1/0) shallow, about 0.011 eV from the conduction-band bottom by a hydrogen-like model.", "At a charge of +1, it has 4 Se at 2.70 Å, where Hg had 4 Se at 2.65 Å.", "In HSE06 some of the charge is in a band at a charge of 0, so that state is left out.", "The 4f electrons of Tb are held in the core, so any band edge, level or trapping that they would bring is left out. This method can miss carriers that trap themselves on low-spin Co in its oxides, so it may miss one on Rh here, and a shallow level may in truth be deep. At a charge of −1 the extra electrons spread widely from each of the search's usual starting structures that settled in PBEsol, whose conduction band lies too low. So four distorted starting structures were relaxed again at a k-point where that band lies 0.13 eV higher. None gave a settled structure with those electrons localised in the gap. A DX centre isn't ruled out.", "These further numbers aren't settled. A state at a charge of 0 isn't counted, since some of the charge is in a band. If it is counted, then by HSE06's own states, at +1 and 0, (+1/0) lies 0.06 eV inside the conduction band. The energy of so spread an electron depends on the cell. At its one k-point, the perfect crystal's lowest empty level lies 0.33 eV above the conduction-band bottom, and the electron gains up to 0.11 eV by exchange with itself.", "The remaining notes are on the crystal's structure and ground state.", "In r²SCAN, a gap as narrow as this crystal's is often half the real one, or less."]}, "run_times": {"this_property": ["Our DFT code, r²SCAN single point (14 atoms, 3×3×3 k-mesh): 9 s on 4 vCPUs (Intel Xeon).", "Our DFT code, HSE06 single point with band energies (14 atoms, 4×4×4 k-mesh, bands at 2 k-points): 2.0 min on 16 vCPUs (Intel Xeon).", "Our DFT code, HSE06 single point (14 atoms, 4×4×4 k-mesh): 22 s on 16 vCPUs (AMD EPYC).", "Our DFT code, r²SCAN single point with band energies (14 atoms, 4×4×4 k-mesh, bands at 4 k-points): 17 s on 4 vCPUs (Intel Xeon).", "Our DFT code, r²SCAN DFPT permittivity and Born charges with their ground state (14 atoms, 3×3×3 k-mesh): 8.6 min on 4 vCPUs (Intel Xeon).", "Our DFT code, r²SCAN DFPT Γ-point phonons with their ground state (14 atoms, 3×3×3 k-mesh): 14 min on 16 vCPUs (Intel Xeon).", "pydefect, finite-size charge corrections, 10 runs: 2 to 3 s each on 4 vCPUs, summing to 23 s.", "Its runs, timed or not, include those on the perfect crystal, and the semilocal search for the defect's structures."]}}